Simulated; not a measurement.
{"formula": "La2CrO2Se2", "space_group": "P-1", "property": "Bader charges", "method": {"name": "r²SCAN, with Bader's analysis of the density", "program": "our DFT code", "known_error": "In our tests on over 100 crystals, our DFT code's and VASP's mean charges of an element differed by 0.01 e in the median, and by about 0.3 e at most, in perchlorates, where our DFT code's match a calculation with all the electrons."}, "notes": ["A Bader charge is not an oxidation state: in a salt it's usually smaller, and in an alloy it also counts how the atoms share the space.", "Our own script averages the atoms' charges, and gives any maximum of the density on a bond between two like atoms of a non-metal or metalloid to those atoms.", "The remaining notes are on the crystal's structure and ground state.", "r²SCAN can choose the wrong magnetic order, or give one to a crystal that really has none.", "r²SCAN puts the magnetic metals Cr, Fe and Co too low in energy beside many of their compounds, so this crystal's energy above the hull may be too high."], "caution": "The crystal's structure or ground state is in some doubt; see the notes after the results.", "structure": {"cell": {"a": 3.992, "b": 6.1, "c": 6.68, "alpha": 68.43, "beta": 74.63, "gamma": 71.09}, "sites": [["La", "2i", 0.2061, 0.3548, 0.2552], ["Cr", "1a", 0, 0, 0], ["O", "2i", 0.1905, 0.691, 0.9206], ["Se", "2i", 0.4042, 0.7988, 0.3146]], "relaxed_in": "r²SCAN", "starting_structure": "a calculated one from the Open Quantum Materials Database"}, "values": {"mean_charges_e": {"La": 2.0, "Cr": 1.28, "O": -1.35, "Se": -1.29}, "mean_basin_volumes_Å3": {"La": 20.1, "Cr": 11.8, "O": 12.9, "Se": 31.7}}, "ground_state": {"method": "r²SCAN", "program": "our DFT code", "energy_above_hull_meV_per_atom": 7, "magnetic_order": "antiferromagnetic"}, "notes_on_the_results": {"notes": ["The remaining notes are on the crystal's structure and ground state.", "The crystal's relaxation began in space group C2/m with 7 atoms in the primitive cell, and didn't keep that symmetry.", "The pattern of the opposed spins is in doubt, since the order that was lowest in rougher runs seems to lack a change of structure by which the ground state gained.", "Without a U, the gap in r²SCAN of a compound with moments on an open d shell can be several times too narrow."]}, "run_times": {"this_property": ["Our DFT code, r²SCAN single point with Bader charges (14 atoms, 180 k-points, spin-polarised): 35 s on 16 vCPUs (AMD EPYC)."]}}